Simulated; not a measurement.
{"formula": "Au5Al3", "space_group": "P4/mmm", "property": "Mössbauer parameters", "of": {"nucleus": "197Au"}, "method": {"name": "r²SCAN", "program": "dft", "known_error": "Those of linear gold(I) were 11 to 38% too small, and those of square-planar gold(III) up to 1.9 mm/s off, most of all where the measured one is near zero."}, "notes": ["Spin–orbit coupling is left out, which can move the gradients at and beside Au. In our tests it moved some heavy elements' by next to nothing, and Bi's in Bi₂Se₃ by over half.", "The line was fitted to shifts from −1.47 to +2.45 mm/s, so one outside that range may be further off."], "structure": {"cell": {"a": 3.402, "c": 11.353}, "sites": [["Au", "1a", 0, 0, 0], ["Au", "2g", 0, 0, 0.2413], ["Au", "2h", 0.5, 0.5, 0.3804], ["Al", "1b", 0, 0, 0.5], ["Al", "2h", 0.5, 0.5, 0.1322]], "relaxed_in": "r²SCAN", "starting_structure": "a calculated one from the Alexandria database"}, "values": {"sites": {"Au1": {"isomer_shift_mm_per_s": null, "quadrupole_splitting_mm_per_s": -3.07, "Vzz_1e21_V_per_m2": -29.0, "asymmetry": 0, "Vzz_axis": "along c (towards a neighbouring Au)"}, "Au2": {"isomer_shift_mm_per_s": null, "quadrupole_splitting_mm_per_s": -1.77, "Vzz_1e21_V_per_m2": -16.7, "asymmetry": 0, "Vzz_axis": "along c (along its bonds to Al and Au)"}, "Au3": {"isomer_shift_mm_per_s": null, "quadrupole_splitting_mm_per_s": -2.31, "Vzz_1e21_V_per_m2": -21.8, "asymmetry": 0, "Vzz_axis": "along c (along its bonds to Al and Au)"}}}, "ground_state": {"method": "r²SCAN", "program": "dft", "energy_above_hull_meV_per_atom": 47, "magnetic_order": "none"}, "notes_on_the_results": {"notes": ["The parameters are for atoms at rest. Velocities are for the γ ray of 77.3 keV. The splitting has the sign of eQVzz, for the ground level's tabulated quadrupole moment Q of +547 mb (Stone, IAEA, INDC(NDS)-0833, 2021). A site's number counts its element's sites in the structure's order.", "At Au1 the isomer shift comes out as +3.09 mm/s.", "At Au2 the isomer shift comes out as +2.23 mm/s.", "At Au3 the isomer shift comes out as +1.96 mm/s.", "By Löwdin's projections in the DFT code, Au1's d orbitals hold 9.60 electrons, and dxy + dx²−y² − (dxz + dyz)/2 − dz² is +0.02, with z along the axis of Vzz; Au2's d orbitals hold 9.64 electrons, and dxy + dx²−y² − (dxz + dyz)/2 − dz² is +0.01, with z along the axis of Vzz; Au3's d orbitals hold 9.64 electrons, and dxy + dx²−y² − (dxz + dyz)/2 − dz² is +0.02, with z along the axis of Vzz. These counts move charge from anions to cations, so they compare only between sites with like neighbours, and to about 0.03 electron. A positive imbalance makes Vzz more positive, but uneven p orbitals, which aren't counted, often outweigh it.", "The isomer shift is against a source in Pt, from the density at the nucleus by a straight line that is fitted to the measured shifts of 12 sites. It misses those by nearly a fifth of their range, so the shift isn't given as a value."]}, "run_times": {"this_property": ["r²SCAN single point with electric field gradients (8 atoms, 2,890 k-points): 35 s on 4 vCPUs (Intel Xeon).", "r²SCAN single point with electric field gradients on a coarser k-mesh as a check (8 atoms, 1,352 k-points): 41 s on 4 vCPUs (Intel Xeon).", "r²SCAN single point (8 atoms, 600 k-points): 12 s on 4 vCPUs (AMD EPYC).", "Together these used 5.9 vCPU-minutes."]}}